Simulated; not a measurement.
{"material": "amorphous SiO₂/largely crystalline HfO₂ with an oxide layer of 50% Ca and 50% V", "family": "dipole layers between amorphous silica and largely crystalline hafnia", "design": {"dopant": "V", "codopant": "Ca", "share": 50}, "added_cations_1e14_per_cm2": {"Ca": 3.63, "V": 3.63}, "method": "Learned potentials made this structure. NEP89 quenched the two films, and PET-MAD relaxed them, and then, with every mass set to 25 u, melted the middle of the stack at 5000 K, held it at 3200 K for 4.5 ps, cooled it to 1400 K in 9 ps and then to 100 K, and relaxed it. r²SCAN at 500 eV (PAW, Γ point, dipole correction) then relaxed it for up to 12 steps, towards 0.12 eV/Å. Atoms tagged 0 stayed where the potentials put them, and those tagged 2 moved as one body. The undoped stacks' and crystalline oxides' values were calculated beforehand in the DFT code, with the same PAW files. A threshold shift is the vacuum step of a blank, which is the same stack with a layer of HfO₂, less this stack's.", "check_against_measurements": "This method missed its check: for six elements, differences between mean shifts were 0.32 V off, where 0.25 was allowed and predicting no change gives 0.44. That supports a large change's direction, and not its size. The other quantities are unchecked. No measured shift was compared for Ca. No measured shift was compared for V.", "limits": "There is no silicon channel, gate metal or fixed charge, and the layer was put at the interface by hand. The potentials have no explicit long-range electrostatics. PET-MAD's energies favour large dipoles more than r²SCAN's do, so it probably exaggerates differences between layers. The slab's free faces can set its gap. The melt's height is fixed by an assumed volume for each oxide, which the added thickness mostly repeats.", "note": "This is one small glass. Its step scatters from glass to glass by 0.6 to 1.2 V, depending on the layer, so only the mean of many is a prediction. A state's shares are as the DFT code divides it among the atoms, and another division would give other shares.", "zero_of_the_shifts": "The blank only adds HfO₂ to HfO₂, which should shift nothing, yet its vacuum step lies 0.26 ± 0.05 V from that of the stack with no layer, for an unknown cause. So the zero of these shifts is unsure by about that much, and those from the blank were mostly more negative than the measured ones.", "threshold_shift_of_all_cells_V": {"mean": -0.454, "standard_error": 0.074, "cells": 126, "mean_from_the_stack_with_no_layer": -0.197}, "r2SCAN": {"vacuum_step_hafnia_less_silica_eV": -0.803, "slab_gap_eV": 2.723, "highest_filled_state_shares": {"O": 0.95, "Si": 0.0, "Hf": 0.05, "V": 0.0, "Ca": 0.0}, "lowest_empty_state_shares": {"O": 0.27, "Si": 0.0, "Hf": 0.03, "V": 0.69, "Ca": 0.01}, "threshold_shift_V": -0.658, "largest_force_left_eV_per_angstrom": 0.116, "dopants": {"Ca": {"effective_coordination_number": 5.14, "oxygen_bond_angstrom": 2.38, "share_of_its_oxygens_on_Si": 0.25, "share_of_its_oxygens_on_Hf": 0.45}, "V": {"effective_coordination_number": 3.73, "oxygen_bond_angstrom": 1.707, "share_of_its_oxygens_on_Si": 0.0, "share_of_its_oxygens_on_Hf": 0.6}}, "Si_O_Si_bridges": 47, "oxygens_on_one_Si": 2, "O_O_bonds": 0}, "structure_from_the_learned_potentials": {"cell_angstrom": [10.5, 10.5, 29.0], "elements": "O Si O O O O O O O O O O O Si Si Si O O Si Si O O O O Si Si O Si Si O Si O Si O O O O Si O Si Si O O O Si O O O O O Si O O O O O O O Si O Si O Si O O Si Si Si Si O O O Hf O O Hf Hf O O O O O O O O O O O O Hf O O O Hf O Hf O O O O O O Hf O Hf O O Hf Hf Hf O O Hf O O O Hf Hf O O O O Hf O Hf Hf O Hf O Hf O Hf O O Hf Hf O O O Hf O O O Hf V Ca Ca O O Ca Ca V O V O O O O O O O O O O O V", "tags": "0110011100010000110011011111000110010011100000101001011000011110001100111112112222211121222111121121222111221121222211221121212211222112221112121111111111111111111111", "positions_angstrom": [[9.02, 7.674, 5.899], [7.919, 8.048, 11.989], [3.099, 7.221, 10.607], [6.569, 7.898, 8.509], [5.704, 0.952, 7.551], [0.624, 9.648, 12.367], [6.957, 6.796, 12.386], [2.605, 1.816, 9.442], [7.184, 9.766, 5.961], [5.627, 4.313, 5.333], [6.888, 3.154, 7.218], [10.365, 4.376, 17.27], [9.786, 10.264, 5.859], [10.114, 6.482, 6.237], [3.222, 9.884, 6.179], [6.782, 3.162, 5.59], [9.383, 7.761, 12.691], [1.622, 7.212, 12.891], [4.653, 4.762, 6.599], [9.652, 3.538, 5.874], [5.616, 6.142, 10.202], [0.577, 7.62, 10.474], [3.261, 10.345, 7.731], [5.851, 2.82, 9.583], [5.75, 5.882, 11.791], [1.8, 6.793, 9.732], [2.287, 9.859, 10.057], [0.393, 8.119, 12.042], [9.175, 4.836, 8.496], [6.327, 1.685, 5.099], [5.993, 0.391, 6.027], [7.098, 10.29, 9.808], [3.236, 10.077, 11.387], [0.166, 2.249, 5.732], [3.303, 5.57, 6.174], [10.416, 5.143, 12.182], [5.41, 5.811, 7.565], [2.508, 6.942, 6.591], [4.773, 10.276, 10.905], [5.593, 2.934, 11.179], [7.672, 8.908, 9.16], [2.224, 7.022, 8.184], [3.272, 8.268, 6.099], [9.987, 6.098, 7.829], [8.67, 9.215, 6.39], [1.891, 0.118, 5.558], [8.279, 8.062, 10.405], [4.352, 3.371, 7.435], [4.89, 0.43, 14.78], [10.084, 5.055, 5.427], [0.534, 0.724, 6.261], [9.727, 4.197, 9.859], [1.067, 7.062, 5.88], [2.666, 0.994, 12.004], [6.103, 4.288, 11.935], [8.748, 9.251, 8.011], [8.274, 3.358, 5.018], [9.363, 3.619, 7.457], [5.638, 2.512, 8.024], [1.204, 3.003, 11.358], [6.342, 0.035, 11.236], [3.25, 5.796, 16.962], [0.442, 4.439, 10.906], [4.597, 10.316, 5.459], [0.81, 0.624, 7.891], [6.348, 6.304, 8.765], [2.616, 2.297, 10.988], [3.146, 7.338, 12.211], [2.168, 0.381, 8.781], [7.698, 5.417, 8.76], [3.416, 8.924, 12.526], [1.577, 5.21, 10.004], [7.342, 2.215, 18.514], [4.156, 8.194, 16.188], [7.222, 8.829, 20.396], [1.969, 0.735, 23.549], [2.158, 9.95, 19.73], [2.133, 8.7, 18.143], [3.718, 7.133, 23.981], [3.718, 9.94, 23.922], [7.217, 9.942, 23.93], [7.22, 1.884, 23.98], [3.719, 4.691, 23.927], [6.901, 0.805, 19.895], [1.034, 6.385, 19.027], [5.616, 5.909, 18.195], [8.959, 4.738, 21.973], [2.063, 3.757, 18.128], [8.968, 7.459, 22.166], [8.968, 0.737, 23.552], [5.467, 9.986, 21.968], [8.39, 5.699, 15.687], [0.428, 3.544, 20.225], [4.092, 7.284, 18.167], [0.222, 9.164, 20.087], [1.969, 5.985, 23.554], [10.447, 9.141, 16.273], [3.683, 3.453, 20.199], [8.958, 9.986, 21.968], [5.465, 8.829, 18.236], [7.216, 4.693, 23.935], [5.468, 4.737, 21.973], [5.47, 0.736, 23.553], [3.768, 2.83, 16.099], [5.393, 4.618, 19.754], [5.366, 3.061, 18.246], [3.718, 1.881, 23.98], [0.219, 3.322, 22.454], [8.676, 10.105, 16.322], [5.484, 9.893, 19.919], [1.966, 4.733, 21.971], [8.945, 9.34, 18.21], [3.72, 8.571, 22.451], [1.969, 2.207, 22.162], [5.469, 7.458, 22.168], [1.966, 9.982, 21.966], [3.504, 2.229, 18.387], [8.705, 10.172, 19.957], [0.216, 9.941, 23.919], [0.22, 7.133, 23.98], [3.734, 8.724, 20.299], [7.263, 8.958, 15.656], [0.219, 8.57, 22.45], [8.892, 0.743, 14.562], [7.219, 3.327, 22.457], [0.101, 7.992, 18.066], [7.22, 7.135, 23.982], [3.719, 3.322, 22.453], [1.562, 1.191, 18.668], [5.56, 9.634, 16.328], [0.22, 1.882, 23.979], [8.967, 5.988, 23.557], [5.471, 2.209, 22.168], [6.896, 0.625, 17.201], [1.989, 4.97, 19.901], [5.47, 5.986, 23.558], [8.969, 2.21, 22.166], [0.218, 4.692, 23.925], [9.856, 3.211, 14.365], [0.171, 2.639, 18.478], [9.193, 1.578, 19.361], [1.969, 7.456, 22.164], [6.997, 3.49, 20.256], [7.218, 8.576, 22.454], [8.699, 2.367, 15.206], [2.048, 8.803, 15.546], [5.67, 4.44, 16.349], [3.725, 6.024, 19.832], [7.72, 4.133, 17.78], [0.493, 1.131, 13.323], [10.206, 5.593, 14.209], [8.833, 5.312, 17.229], [9.197, 1.924, 16.913], [3.596, 1.222, 15.545], [3.891, 0.725, 19.7], [1.667, 4.566, 15.21], [3.82, 0.485, 17.104], [7.181, 3.036, 15.2], [4.374, 6.335, 12.618], [7.089, 9.465, 12.256], [6.342, 1.594, 11.769], [3.973, 3.082, 11.346], [8.988, 6.691, 18.179], [2.083, 0.695, 14.955], [0.773, 6.726, 16.356], [1.642, 5.227, 16.676]]}, "structure_after_r2SCAN": {"cell_angstrom": [10.5, 10.5, 29.0], "elements": "O Si O O O O O O O O O O O Si Si Si O O Si Si O O O O Si Si O Si Si O Si O Si O O O O Si O Si Si O O O Si O O O O O Si O O O O O O O Si O Si O Si O O Si Si Si Si O O O Hf O O Hf Hf O O O O O O O O O O O O Hf O O O Hf O Hf O O O O O O Hf O Hf O O Hf Hf Hf O O Hf O O O Hf Hf O O O O Hf O Hf Hf O Hf O Hf O Hf O O Hf Hf O O O Hf O O O Hf V Ca Ca O O Ca Ca V O V O O O O O O O O O O O V", "tags": "0110011100010000110011011111000110010011100000101001011000011110001100111112112222211121222111121121222111221121222211221121212211222112221112121111111111111111111111", "positions_angstrom": [[9.02, 7.674, 5.899], [7.928, 8.001, 11.972], [3.118, 7.131, 10.59], [6.569, 7.898, 8.509], [5.704, 0.952, 7.551], [0.696, 9.509, 12.355], [6.999, 6.724, 12.354], [2.629, 1.801, 9.441], [7.184, 9.766, 5.961], [5.627, 4.313, 5.333], [6.888, 3.154, 7.218], [10.22, 4.096, 16.975], [9.786, 10.264, 5.859], [10.114, 6.482, 6.237], [3.222, 9.884, 6.179], [6.782, 3.162, 5.59], [9.388, 7.707, 12.667], [1.675, 7.135, 12.884], [4.653, 4.762, 6.599], [9.652, 3.538, 5.874], [5.616, 6.113, 10.193], [0.593, 7.527, 10.451], [3.261, 10.345, 7.731], [5.842, 2.798, 9.585], [5.78, 5.831, 11.771], [1.82, 6.723, 9.712], [2.266, 9.83, 10.032], [0.41, 7.987, 12.027], [9.175, 4.836, 8.496], [6.327, 1.685, 5.099], [5.993, 0.391, 6.027], [7.097, 10.275, 9.803], [3.22, 10.021, 11.362], [0.166, 2.249, 5.732], [3.303, 5.57, 6.174], [10.527, 5.217, 12.086], [5.41, 5.811, 7.565], [2.508, 6.942, 6.591], [4.753, 10.242, 10.871], [5.602, 2.885, 11.183], [7.678, 8.897, 9.162], [2.224, 7.022, 8.184], [3.272, 8.268, 6.099], [9.987, 6.098, 7.829], [8.67, 9.215, 6.39], [1.891, 0.118, 5.558], [8.301, 8.041, 10.39], [4.352, 3.371, 7.435], [4.8, 0.102, 14.397], [10.084, 5.055, 5.427], [0.534, 0.724, 6.261], [9.723, 4.176, 9.854], [1.067, 7.062, 5.88], [2.654, 0.944, 11.979], [6.132, 4.24, 11.921], [8.748, 9.251, 8.011], [8.274, 3.358, 5.018], [9.363, 3.619, 7.457], [5.638, 2.512, 8.024], [1.214, 2.975, 11.331], [6.319, -0.016, 11.225], [3.207, 5.495, 16.574], [0.481, 4.41, 10.848], [4.597, 10.316, 5.459], [0.81, 0.624, 7.891], [6.348, 6.304, 8.765], [2.631, 2.266, 10.992], [3.182, 7.264, 12.188], [2.168, 0.381, 8.781], [7.698, 5.417, 8.76], [3.434, 8.855, 12.48], [1.612, 5.127, 9.902], [7.25, 1.878, 18.139], [4.027, 7.913, 15.838], [7.117, 8.476, 20.02], [1.864, 0.358, 23.179], [2.045, 9.622, 19.379], [2.026, 8.446, 17.759], [3.613, 6.757, 23.611], [3.613, 9.564, 23.552], [7.112, 9.566, 23.56], [7.114, 1.508, 23.61], [3.613, 4.315, 23.557], [6.797, 0.439, 19.466], [1.098, 6.018, 18.489], [5.527, 5.637, 17.87], [8.853, 4.362, 21.603], [1.992, 3.43, 17.768], [8.862, 7.083, 21.796], [8.862, 0.361, 23.182], [5.362, 9.61, 21.598], [8.223, 5.459, 15.498], [0.329, 3.217, 19.859], [3.976, 6.991, 17.843], [0.122, 8.796, 19.716], [1.863, 5.609, 23.184], [10.358, 8.849, 15.876], [3.585, 3.111, 19.859], [8.852, 9.61, 21.598], [5.363, 8.518, 17.859], [7.111, 4.317, 23.565], [5.362, 4.361, 21.603], [5.364, 0.36, 23.183], [3.788, 2.615, 15.589], [5.324, 4.286, 19.394], [5.252, 2.756, 17.88], [3.613, 1.505, 23.61], [0.114, 2.946, 22.084], [8.563, 9.784, 15.928], [5.387, 9.539, 19.559], [1.861, 4.357, 21.601], [8.864, 9.025, 17.812], [3.615, 8.195, 22.081], [1.864, 1.831, 21.792], [5.363, 7.082, 21.798], [1.86, 9.606, 21.596], [3.418, 1.886, 18.11], [8.609, 9.812, 19.578], [0.111, 9.565, 23.549], [0.114, 6.757, 23.61], [3.624, 8.352, 19.896], [7.167, 8.623, 15.262], [0.114, 8.194, 22.08], [8.787, 0.506, 14.229], [7.113, 2.951, 22.087], [0.042, 7.695, 17.643], [7.115, 6.759, 23.612], [3.614, 2.946, 22.083], [1.474, 0.873, 18.329], [5.457, 9.319, 15.945], [0.115, 1.506, 23.609], [8.862, 5.611, 23.187], [5.366, 1.833, 21.798], [6.832, 0.3, 16.787], [1.923, 4.619, 19.542], [5.364, 5.61, 23.188], [8.863, 1.834, 21.796], [0.112, 4.315, 23.555], [9.683, 2.987, 14.032], [0.07, 2.318, 18.13], [9.105, 1.228, 18.993], [1.863, 7.08, 21.794], [6.883, 3.105, 19.911], [7.113, 8.2, 22.084], [8.549, 2.112, 14.889], [1.941, 8.58, 15.087], [5.552, 4.22, 16.003], [3.65, 5.662, 19.492], [7.582, 3.852, 17.546], [0.447, 1.038, 13.171], [10.065, 5.332, 14.12], [8.705, 5.026, 17.023], [9.075, 1.682, 16.572], [3.579, 0.993, 15.196], [3.781, 0.381, 19.395], [1.524, 4.203, 14.992], [3.864, 0.288, 16.777], [7.025, 2.756, 14.898], [4.413, 6.274, 12.602], [7.049, 9.388, 12.22], [6.341, 1.54, 11.76], [3.985, 3.038, 11.375], [8.968, 6.382, 17.985], [2.001, 0.509, 14.766], [0.681, 6.444, 15.98], [1.579, 4.961, 16.414]]}, "run_times": ["melt and quench of 2 cells with the learned potential PET-MAD, 64 runs (166 atoms): 2,355 to 5,177 s each on 4 vCPUs (AMD EPYC, Intel Xeon).", "r²SCAN relaxation, 128 runs (166 atoms): 123 to 894 s each on 16 vCPUs (AMD EPYC, Intel Xeon).", "HSE06 single point, 4 runs (166 atoms): 862 to 1,132 s each on 16 vCPUs (Intel Xeon)."]}